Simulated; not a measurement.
{"formula": "VCrGa", "space_group": "I4mm", "property": "orbital make-up of the electronic states", "method": {"name": "r²SCAN, with Löwdin's projections of the states", "program": "our DFT code", "known_error": "In our tests on 61 crystals, our DFT code and VASP agreed within 0.05 eV on a centre and 1 point on a share nine times in ten, but another choice of orbitals often changes a share by 10 to 60% of itself, and typically moves a centre by 0.1 eV, or by 0.3 for an early metal's d and 0.7 for a metal's p."}, "notes": ["Our DFT code projects the states on free atoms' orbitals, made orthogonal by Löwdin's method, and our own script averages over energy, so counts and shares are approximate.", "A shell's centre is the mean energy of the middle 80% of its filled states, over all its element's atoms, and its marks are the means around their 10% and 90% points. Its count includes its share of the bonds, so a formally empty shell has one too.", "Energies are from the valence-band top, and states are counted down to −17 eV. A shell may have gaps between its marks, so its centre is a mean and needn't be a level. Weight in a distant band can pull a mark far out, and the centre too.", "The shares of the highest filled and the lowest empty state are means over any states that are degenerate with them. Those within 0.3 eV can differ, since a flatter band nearby can outweigh that state.", "The rest of the states lies in shells that aren't named, such as most elements' outer s, or in no orbital, as between the atoms. Most metals' empty p shells aren't projected on, so their neighbours' counts and shares take in part of that weight.", "The remaining notes are on the crystal's structure and ground state.", "r²SCAN can choose the wrong magnetic order, or give one to a crystal that really has none."], "caution": "The crystal's structure or ground state is in some doubt; see the notes after the results.", "values": {"filled_shells": {"V 3d": {"electrons_per_atom": 3.9, "centre_eV": -1.83, "lower_mark_eV": -3.9, "upper_mark_eV": -0.6}, "Cr 3d": {"electrons_per_atom": 5.2, "centre_eV": -2.13, "lower_mark_eV": -4.0, "upper_mark_eV": -1.0}, "Ga 4s": {"electrons_per_atom": 1.1, "centre_eV": -7.31, "lower_mark_eV": -9.4, "upper_mark_eV": -3.5}, "Ga 4p": {"electrons_per_atom": 2.4, "centre_eV": -3.42, "lower_mark_eV": -6.9, "upper_mark_eV": -1.3}}, "shares_within_0.3_eV_of_the_valence_band_top_percent": {"V 3d": 60, "Cr 3d": 27, "Ga 4s": 2, "Ga 4p": 2, "the rest": 9}, "shares_within_0.3_eV_of_the_conduction_band_bottom_percent": {"Cr 3d": 66, "V 3d": 17, "Ga 4p": 12, "Ga 4s": 2, "the rest": 3}, "shares_of_the_highest_filled_state_percent": {"V 3d": 56, "Cr 3d": 28, "Ga 4p": 2, "Ga 4s": 1, "the rest": 12}, "shares_of_the_lowest_empty_state_percent": {"Cr 3d": 71, "V 3d": 14, "Ga 4p": 14, "the rest": 1}}, "structure": {"cell": {"a": 3.143, "c": 8.374}, "sites": [["V", "2a", 0, 0, 0], ["Cr", "2a", 0, 0, 0.3507], ["Ga", "2a", 0, 0, 0.6781]], "relaxed_in": "r²SCAN", "starting_structure": "a calculated one from the Alexandria database"}, "ground_state": {"method": "r²SCAN", "program": "our DFT code", "energy_above_hull_meV_per_atom": 0, "magnetic_order": "ferrimagnetic"}, "notes_on_the_results": {"notes": ["The remaining notes are on the crystal's structure and ground state.", "Calculated moments can open a gap as narrow as this crystal's in one that is really a metal, as r²SCAN's do in TaSe₂, though a real gap may also be wider."]}, "run_times": {"this_property": ["Our DFT code, r²SCAN single point with density of states (3 atoms, 10×10×10 k-mesh, 19×19×19 k-mesh for the density of states, spin-polarised): 63 s on 4 vCPUs (AMD EPYC)."]}}